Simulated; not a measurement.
{"series": "on hydroxylated rutile SnO₂(110), with 4.7 terminal OH and 4.7 bridging OH per nm²: MCl₃ binds at O–H and loses Cl as HCl", "what_changes": "the central atom M", "about": "These values are gathered from the members' own records, and the series may have further members that aren't given here. A pair of members is compared in the methods that have both. The methods disagree on it if two put it in opposite orders, each by more than any stated margin, and it's otherwise too close to tell if one is within that margin. Signs are counted likewise. A percentage is null where the mean size is within the margin. Agreement between methods doesn't show that they're right.", "quantities": [{"quantity": "the barrier from the lowest earlier minimum on the surface to the saddle, in eV"}, {"quantity": "the largest rise on the whole way from the reactants to the products, any desorption included, in eV", "methods_and_checks": ["Plane-wave PAW DFT on slabs in the DFT code, with no zero-point terms. A learned potential proposed the structures, r²SCAN+rVV10 converged them, and any other method is a single point on those. This sort of step missed our check against measurements. Against 4 measured apparent activation energies, of silanes with silica's OH and of water with Al–CH₃, with zero-point terms added, r²SCAN+rVV10 was off by 0.27 eV on average (31% of their mean size), and too low in 2. On the same structures the error was 0.26 eV (30%) in HSE06-D3(BJ), 0.28 eV (33%) in rev-vdW-DF2, 0.48 eV (56%) in RPBE. Of 5 differences over 0.3 eV between those cases, r²SCAN+rVV10 had the right sign in 3, and was off by 0.45 eV (55%) on average. One reference was measured in supercritical CO₂, and one is our slope through two measured rates. No barrier of a metal precursor, or on a nitride, was checked. As a rough test of energies, one molecule's ligand exchanges in r²SCAN+rVV10 released this share of a whole cycle's measured heat, which includes the film's condensation: 72% for Al₂O₃. RPBE has no dispersion term, so can put a state that dispersion binds, as it does a large adsorbed molecule, far too high. The methods' agreement is therefore also counted without it."], "members": [{"member": "Ga (monomer)", "note": "Its own record lists a doubt.", "r²SCAN+rVV10": 1.42, "HSE06-D3(BJ)": 1.46, "rev-vdW-DF2": 1.32, "RPBE": 1.04}, {"member": "In (monomer)", "note": "Its own record lists a doubt.", "r²SCAN+rVV10": 1.3, "HSE06-D3(BJ)": 1.31, "rev-vdW-DF2": 1.11, "RPBE": 1.0, "ωB97M-V": 1.23}], "agreement": {"margin": 0.03, "all methods but RPBE": {"on_each_member's_sign": {"agree": 2, "disagree": 0}, "on_each_pair's_order": {"agree": 1, "disagree": 0}}, "all methods": {"on_each_member's_sign": {"agree": 2, "disagree": 0}, "on_each_pair's_order": {"agree": 1, "disagree": 0}}, "HSE06-D3(BJ) against r²SCAN+rVV10": {"on_each_member's_sign": {"agree": 2, "disagree": 0}, "on_each_pair's_order": {"agree": 1, "disagree": 0}, "mean_difference": 0.025, "mean_absolute_difference_as_percent_of_the_mean_size": 1.8, "mean_absolute_difference_in_changes_between_members_as_percent_of_their_mean_size": 25.0}, "rev-vdW-DF2 against r²SCAN+rVV10": {"on_each_member's_sign": {"agree": 2, "disagree": 0}, "on_each_pair's_order": {"agree": 1, "disagree": 0}, "mean_difference": -0.145, "mean_absolute_difference_as_percent_of_the_mean_size": 10.7, "mean_absolute_difference_in_changes_between_members_as_percent_of_their_mean_size": 75.0}, "RPBE against r²SCAN+rVV10": {"on_each_member's_sign": {"agree": 2, "disagree": 0}, "on_each_pair's_order": {"agree": 1, "disagree": 0}, "mean_difference": -0.34, "mean_absolute_difference_as_percent_of_the_mean_size": 25.0, "mean_absolute_difference_in_changes_between_members_as_percent_of_their_mean_size": 66.7}}}, {"quantity": "the saddle's energy from the gas, in eV"}, {"quantity": "the adsorption energy, in eV", "methods_and_checks": ["Plane-wave PAW DFT on slabs in the DFT code, with no zero-point terms. A learned potential proposed the structures, r²SCAN+rVV10 converged them, and any other method is a single point on those. This sort of step missed our check against measurements. Against 4 measured apparent activation energies, of silanes with silica's OH and of water with Al–CH₃, with zero-point terms added, r²SCAN+rVV10 was off by 0.27 eV on average (31% of their mean size), and too low in 2. On the same structures the error was 0.26 eV (30%) in HSE06-D3(BJ), 0.28 eV (33%) in rev-vdW-DF2, 0.48 eV (56%) in RPBE. Of 5 differences over 0.3 eV between those cases, r²SCAN+rVV10 had the right sign in 3, and was off by 0.45 eV (55%) on average. One reference was measured in supercritical CO₂, and one is our slope through two measured rates. No barrier of a metal precursor, or on a nitride, was checked. As a rough test of energies, one molecule's ligand exchanges in r²SCAN+rVV10 released this share of a whole cycle's measured heat, which includes the film's condensation: 72% for Al₂O₃. RPBE has no dispersion term, so can put a state that dispersion binds, as it does a large adsorbed molecule, far too high. The methods' agreement is therefore also counted without it."], "members": [{"member": "Ga (monomer)", "note": "Its own record lists a doubt. In its adsorbed state a bond of the surface's own has already changed.", "r²SCAN+rVV10": -1.86, "HSE06-D3(BJ)": -1.98, "rev-vdW-DF2": -1.52, "RPBE": -0.45}, {"member": "In (monomer)", "note": "Its own record lists a doubt.", "r²SCAN+rVV10": -1.85, "HSE06-D3(BJ)": -1.94, "rev-vdW-DF2": -1.37, "RPBE": -0.43, "ωB97M-V": -1.86}], "agreement": {"margin": 0.03, "all methods but RPBE": {"on_each_member's_sign": {"agree": 2, "disagree": 0}, "on_each_pair's_order": {"agree": 0, "disagree": 0, "too_close_to_tell": 1}}, "all methods": {"on_each_member's_sign": {"agree": 2, "disagree": 0}, "on_each_pair's_order": {"agree": 0, "disagree": 0, "too_close_to_tell": 1}}, "HSE06-D3(BJ) against r²SCAN+rVV10": {"on_each_member's_sign": {"agree": 2, "disagree": 0}, "on_each_pair's_order": {"agree": 0, "disagree": 0, "too_close_to_tell": 1}, "mean_difference": -0.105, "mean_absolute_difference_as_percent_of_the_mean_size": 5.7, "mean_absolute_difference_in_changes_between_members_as_percent_of_their_mean_size": null}, "rev-vdW-DF2 against r²SCAN+rVV10": {"on_each_member's_sign": {"agree": 2, "disagree": 0}, "on_each_pair's_order": {"agree": 0, "disagree": 0, "too_close_to_tell": 1}, "mean_difference": 0.41, "mean_absolute_difference_as_percent_of_the_mean_size": 22.1, "mean_absolute_difference_in_changes_between_members_as_percent_of_their_mean_size": null}, "RPBE against r²SCAN+rVV10": {"on_each_member's_sign": {"agree": 2, "disagree": 0}, "on_each_pair's_order": {"agree": 0, "disagree": 0, "too_close_to_tell": 1}, "mean_difference": 1.42, "mean_absolute_difference_as_percent_of_the_mean_size": 76.3, "mean_absolute_difference_in_changes_between_members_as_percent_of_their_mean_size": null}}}, {"quantity": "the reaction energy, in eV", "methods_and_checks": ["Plane-wave PAW DFT on slabs in the DFT code, with no zero-point terms. A learned potential proposed the structures, r²SCAN+rVV10 converged them, and any other method is a single point on those. This sort of step missed our check against measurements. Against 4 measured apparent activation energies, of silanes with silica's OH and of water with Al–CH₃, with zero-point terms added, r²SCAN+rVV10 was off by 0.27 eV on average (31% of their mean size), and too low in 2. On the same structures the error was 0.26 eV (30%) in HSE06-D3(BJ), 0.28 eV (33%) in rev-vdW-DF2, 0.48 eV (56%) in RPBE. Of 5 differences over 0.3 eV between those cases, r²SCAN+rVV10 had the right sign in 3, and was off by 0.45 eV (55%) on average. One reference was measured in supercritical CO₂, and one is our slope through two measured rates. No barrier of a metal precursor, or on a nitride, was checked. As a rough test of energies, one molecule's ligand exchanges in r²SCAN+rVV10 released this share of a whole cycle's measured heat, which includes the film's condensation: 72% for Al₂O₃. RPBE has no dispersion term, so can put a state that dispersion binds, as it does a large adsorbed molecule, far too high. The methods' agreement is therefore also counted without it."], "members": [{"member": "Ga (monomer)", "note": "Its own record lists a doubt.", "r²SCAN+rVV10": -0.85, "HSE06-D3(BJ)": -0.89, "rev-vdW-DF2": -0.55, "RPBE": 0.11}, {"member": "In (monomer)", "note": "Its own record lists a doubt.", "r²SCAN+rVV10": -0.67, "HSE06-D3(BJ)": -0.72, "rev-vdW-DF2": -0.38, "RPBE": 0.25, "ωB97M-V": -0.75}], "agreement": {"margin": 0.03, "all methods but RPBE": {"on_each_member's_sign": {"agree": 2, "disagree": 0}, "on_each_pair's_order": {"agree": 1, "disagree": 0}}, "all methods": {"on_each_member's_sign": {"agree": 0, "disagree": 2}, "on_each_pair's_order": {"agree": 1, "disagree": 0}}, "HSE06-D3(BJ) against r²SCAN+rVV10": {"on_each_member's_sign": {"agree": 2, "disagree": 0}, "on_each_pair's_order": {"agree": 1, "disagree": 0}, "mean_difference": -0.045, "mean_absolute_difference_as_percent_of_the_mean_size": 5.9, "mean_absolute_difference_in_changes_between_members_as_percent_of_their_mean_size": 5.6}, "rev-vdW-DF2 against r²SCAN+rVV10": {"on_each_member's_sign": {"agree": 2, "disagree": 0}, "on_each_pair's_order": {"agree": 1, "disagree": 0}, "mean_difference": 0.295, "mean_absolute_difference_as_percent_of_the_mean_size": 38.8, "mean_absolute_difference_in_changes_between_members_as_percent_of_their_mean_size": 5.6}, "RPBE against r²SCAN+rVV10": {"on_each_member's_sign": {"agree": 0, "disagree": 2}, "on_each_pair's_order": {"agree": 1, "disagree": 0}, "mean_difference": 0.94, "mean_absolute_difference_as_percent_of_the_mean_size": 123.7, "mean_absolute_difference_in_changes_between_members_as_percent_of_their_mean_size": 22.2}}}]}